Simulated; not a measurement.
{"material": "amorphous Zr₀.₉Sc₀.₁O₁.₉₅ on InAs", "family": "amorphous insulators on silicon, germanium and other cubic channels", "design": {"channel": "InAs", "host": "Zr", "guest": "Sc", "share": 0.1, "nitrogen": 0}, "what": "one periodic stack of amorphous Zr₀.₉Sc₀.₁O₁.₉₅ and InAs(001), with two interfaces", "formula": "In48Sc6Zr49As40O119", "method": "A stack is periodic, with two abrupt interfaces on InAs(001), and has no native oxide, interlayer, hydrogen or fixed charge. Both of the channel's faces end in In. The insulator has just enough extra anions to take the electrons of the faces' cut bonds. The insulator was melted and quenched between the faces by the learned potential PET-MAD, with every mass set to 25 u, under restraints that keep the channel whole, its back bonds free of anions, the anions apart and the film unpolarised. Then r²SCAN relaxed it for up to about eight steps at one k-point, with the channel's inner planes held, and lined up the two sides by the potentials at their atoms. The insulator's edges are medians over 6 cells of the glass alone, which PET-MAD quenched and r²SCAN relaxed. They are from PBE0 with 1/ε∞ of exact exchange, in one snapshot of PET-MAD's zero-point and 300 K vibrations. The channel's edges are HSE06's at r²SCAN's lattice, with the valence edge raised as spin–orbit coupling raises r²SCAN's. The code is our DFT code, but for the channel's lattice and spin–orbit shift and the glass's ε∞, which are VASP's.", "check_against_measurements": {"summary": "This method failed its check, against internal photoemission from one group on 12 channels and photoemission from seven groups on silicon. Between channels, a change in the insulator's conduction edge over the channel's valence edge was 0.68 eV off (root mean square), where 0.5 was allowed and predicting no change gives 0.70. A change of insulator was 0.69 eV off for electrons, against 0.64, and 0.87 for holes, against 0.92. Without silica, both were about twice as far off as predicting no change. Against internal photoemission, the conduction edges of insulators other than silica lay 0.5 eV too low on silicon, on average, and 0.5 eV too high on germanium. Barriers for holes were 0.7 eV too high on average, and Al₂O₃'s and HfO₂'s on silicon 0.9 to 2.3 eV too high. Nine of the alloy channels weren't compared, SiGe among them. The channel's gap, which the barrier for electrons subtracts, is unchecked, as are the density, the permittivity and the bonds.", "properties": {}}, "caveats": ["The potential feels no long-range field, and it sets where the ions near the interface end up, and so the interface's dipole. Melting eight pairs again in r²SCAN moved their mean barriers by up to 0.7 eV, and the standard errors leave that out.", "A stack has a gap if r²SCAN gives it over 0.3 eV at its one k-point. The others are averaged in, and the mean is unsound if they are the majority.", "By our own rule, a cell is partly crystallised if its cations' strongest Bragg peak is over half a perfect crystal's. Glassy ones have 0.15 to 0.4 of it, and some lie between.", "The hybrid's gaps of these glasses can miss those of real films by about 2 eV either way. Silica's is 9.9 eV against a measured 8.9 (Afanas'ev and Stesmans, 2000)."], "this_stack": {"electron_barrier_ev": 2.771, "hole_barrier_ev": 2.614, "r2scan_gap_at_one_k_point_ev": 1.16}, "mean_of_all_stacks": {"electron_barrier_ev": 2.881, "hole_barrier_ev": 2.504, "percent_with_a_gap": 100.0}, "partly_crystallised": false, "strongest_bragg_peak_of_the_cations": 0.233, "mean_atom_of_the_channel_faces": {"bonds_to_insulator_anions": 2.375, "bonds_to_insulator_cations": 0.0, "bonds_along_the_face": 0.0, "share_with_under_four_bonds": 0.125}, "largest_force_left_ev_angstrom": 0.115, "quench_ps": 13.8, "structure_from_learned_potential": {"lattice_angstrom": [[12.219, 0.0, 0.0], [0.0, 12.219, 0.0], [0.0, 0.0, 33.284]], "sites_fractional": [["In", 0.034, 0.0124, 0.4747], ["In", 0.2346, 0.2648, 0.4651], ["In", 0.9808, 0.5171, 0.4549], ["In", 0.2465, 0.7292, 0.4479], ["In", 0.5222, 0.046, 0.441], ["In", 0.7613, 0.2807, 0.4707], ["In", 0.4885, 0.4722, 0.4568], ["In", 0.7794, 0.8222, 0.4735], ["As", 0.1182, 0.3877, 0.4139], ["As", 0.3597, 0.1496, 0.4099], ["As", 0.1293, 0.8856, 0.4151], ["As", 0.3899, 0.6204, 0.4074], ["As", 0.6383, 0.3783, 0.4135], ["As", 0.8854, 0.1296, 0.4247], ["As", 0.6373, 0.8845, 0.4121], ["As", 0.8615, 0.6571, 0.416], ["In", 0.9976, 0.2487, 0.3704], ["In", 0.254, 0.0039, 0.3662], ["In", 0.0023, 0.7555, 0.3678], ["In", 0.2499, 0.5004, 0.3661], ["In", 0.5065, 0.2579, 0.3662], ["In", 0.7645, 0.0143, 0.3693], ["In", 0.5108, 0.7596, 0.3659], ["In", 0.7568, 0.5128, 0.3681], ["As", 0.125, 0.125, 0.3212], ["As", 0.375, 0.375, 0.3212], ["As", 0.125, 0.625, 0.3212], ["As", 0.375, 0.875, 0.3212], ["As", 0.625, 0.125, 0.3212], ["As", 0.875, 0.375, 0.3212], ["As", 0.625, 0.625, 0.3212], ["As", 0.875, 0.875, 0.3212], ["In", 0.0, 0.0, 0.2753], ["In", 0.25, 0.25, 0.2753], ["In", 0.0, 0.5, 0.2753], ["In", 0.25, 0.75, 0.2753], ["In", 0.5, 0.0, 0.2753], ["In", 0.75, 0.25, 0.2753], ["In", 0.5, 0.5, 0.2753], ["In", 0.75, 0.75, 0.2753], ["As", 0.125, 0.375, 0.2294], ["As", 0.375, 0.125, 0.2294], ["As", 0.125, 0.875, 0.2294], ["As", 0.375, 0.625, 0.2294], ["As", 0.625, 0.375, 0.2294], ["As", 0.875, 0.125, 0.2294], ["As", 0.625, 0.875, 0.2294], ["As", 0.875, 0.625, 0.2294], ["In", 0.0, 0.25, 0.1836], ["In", 0.25, 0.0, 0.1836], ["In", 0.0, 0.75, 0.1836], ["In", 0.25, 0.5, 0.1836], ["In", 0.5, 0.25, 0.1836], ["In", 0.75, 0.0, 0.1836], ["In", 0.5, 0.75, 0.1836], ["In", 0.75, 0.5, 0.1836], ["As", 0.125, 0.125, 0.1377], ["As", 0.375, 0.375, 0.1377], ["As", 0.125, 0.625, 0.1377], ["As", 0.375, 0.875, 0.1377], ["As", 0.625, 0.125, 0.1377], ["As", 0.875, 0.375, 0.1377], ["As", 0.625, 0.625, 0.1377], ["As", 0.875, 0.875, 0.1377], ["In", 0.0063, 0.9913, 0.0941], ["In", 0.2499, 0.2536, 0.0902], ["In", 0.9986, 0.4991, 0.0904], ["In", 0.2519, 0.748, 0.0919], ["In", 0.4957, 0.0004, 0.0928], ["In", 0.7473, 0.2511, 0.0934], ["In", 0.5078, 0.4892, 0.0908], ["In", 0.762, 0.7347, 0.0909], ["As", 0.1169, 0.3717, 0.0419], ["As", 0.3753, 0.1222, 0.0443], ["As", 0.1105, 0.8543, 0.0473], ["As", 0.3665, 0.608, 0.0457], ["As", 0.616, 0.3494, 0.0427], ["As", 0.8724, 0.1147, 0.0544], ["As", 0.6208, 0.8599, 0.0494], ["As", 0.8697, 0.6016, 0.0373], ["In", 0.9896, 0.2269, 0.0035], ["In", 0.2198, 0.005, 0.0101], ["In", 0.9933, 0.7312, 0.99], ["In", 0.221, 0.5159, 0.9948], ["In", 0.5285, 0.1898, 0.99], ["In", 0.7528, 0.985, 0.0101], ["In", 0.5107, 0.7195, 0.0077], ["In", 0.7763, 0.4177, 0.9964], ["O", 0.558, 0.6207, 0.7695], ["O", 0.1591, 0.6665, 0.974], ["O", 0.7566, 0.2862, 0.883], ["O", 0.3816, 0.6818, 0.72], ["O", 0.5695, 0.8173, 0.7255], ["O", 0.5544, 0.52, 0.591], ["O", 0.0509, 0.83, 0.934], ["O", 0.4134, 0.833, 0.7854], ["Zr", 0.0614, 0.1476, 0.6225], ["O", 0.1781, 0.7397, 0.5851], ["O", 0.2288, 0.9253, 0.8791], ["Zr", 0.5902, 0.6019, 0.5341], ["Sc", 0.6235, 0.6679, 0.6294], ["O", 0.2387, 0.7617, 0.8279], ["O", 0.918, 0.203, 0.6453], ["O", 0.2761, 0.4012, 0.9553], ["O", 0.3497, 0.1657, 0.6889], ["Zr", 0.0399, 0.8798, 0.7329], ["O", 0.3477, 0.7095, 0.8966], ["Zr", 0.6991, 0.0575, 0.7664], ["O", 0.0794, 0.0841, 0.9792], ["O", 0.7316, 0.0799, 0.576], ["Zr", 0.3453, 0.7529, 0.5867], ["Zr", 0.6374, 0.0001, 0.6207], ["O", 0.2244, 0.5145, 0.6257], ["O", 0.8908, 0.8941, 0.9898], ["O", 0.6434, 0.7304, 0.4996], ["Zr", 0.0533, 0.7647, 0.5296], ["O", 0.6563, 0.0822, 0.9742], ["O", 0.7763, 0.4553, 0.8069], ["Zr", 0.2771, 0.7325, 0.7671], ["O", 0.7786, 0.8778, 0.8483], ["Zr", 0.7213, 0.8478, 0.6973], ["O", 0.0563, 0.0563, 0.7264], ["Zr", 0.1998, 0.4279, 0.6777], ["O", 0.6937, 0.0111, 0.7049], ["Zr", 0.9382, 0.4799, 0.8238], ["Zr", 0.4753, 0.5432, 0.7217], ["O", 0.1473, 0.4103, 0.5221], ["O", 0.1619, 0.2387, 0.5819], ["O", 0.261, 0.325, 0.7279], ["O", 0.1134, 0.4906, 0.8269], ["Zr", 0.4808, 0.6132, 0.8963], ["Zr", 0.3062, 0.004, 0.5296], ["O", 0.8467, 0.1281, 0.7351], ["O", 0.052, 0.523, 0.6704], ["O", 0.9108, 0.3541, 0.5686], ["O", 0.1934, 0.8968, 0.771], ["O", 0.9661, 0.1532, 0.5706], ["O", 0.7196, 0.4939, 0.9448], ["Zr", 0.8518, 0.0694, 0.6778], ["O", 0.2871, 0.5818, 0.7914], ["O", 0.9453, 0.5151, 0.8821], ["O", 0.1922, 0.6635, 0.5016], ["Zr", 0.9725, 0.1314, 0.7791], ["O", 0.5085, 0.0909, 0.7472], ["Zr", 0.0336, 0.6123, 0.7217], ["O", 0.3154, 0.4437, 0.8705], ["O", 0.544, 0.7351, 0.5709], ["O", 0.9665, 0.79, 0.5797], ["O", 0.5383, 0.7871, 0.8507], ["O", 0.4638, 0.9991, 0.4998], ["O", 0.8572, 0.2855, 0.9719], ["O", 0.2675, 0.179, 0.8844], ["O", 0.3949, 0.1694, 0.9471], ["Zr", 0.3304, 0.037, 0.9138], ["O", 0.9448, 0.861, 0.4949], ["O", 0.778, 0.937, 0.6409], ["O", 0.9764, 0.9367, 0.7853], ["O", 0.6791, 0.3232, 0.6093], ["O", 0.7162, 0.2539, 0.5343], ["O", 0.9444, 0.7418, 0.7501], ["O", 0.1463, 0.735, 0.729], ["Zr", 0.9183, 0.8388, 0.6341], ["O", 0.3617, 0.8722, 0.6312], ["O", 0.1289, 0.2773, 0.6655], ["O", 0.5917, 0.9723, 0.8091], ["O", 0.1378, 0.6555, 0.8907], ["O", 0.6407, 0.1935, 0.7983], ["Zr", 0.2562, 0.165, 0.8219], ["O", 0.5894, 0.8386, 0.6495], ["Zr", 0.3887, 0.9924, 0.7609], ["Sc", 0.3814, 0.8517, 0.8501], ["O", 0.443, 0.5894, 0.5015], ["Zr", 0.5738, 0.2435, 0.6515], ["Zr", 0.9787, 0.9746, 0.9502], ["O", 0.9942, 0.4982, 0.763], ["O", 0.9303, 0.304, 0.8141], ["O", 0.0791, 0.2539, 0.7569], ["O", 0.3656, 0.0278, 0.8245], ["Zr", 0.7667, 0.2803, 0.8238], ["O", 0.5566, 0.9674, 0.5703], ["O", 0.6162, 0.2786, 0.945], ["Zr", 0.5735, 0.3515, 0.5627], ["O", 0.3704, 0.3984, 0.5589], ["O", 0.6824, 0.9432, 0.507], ["O", 0.582, 0.5958, 0.6809], ["Zr", 0.6341, 0.3935, 0.9047], ["O", 0.1096, 0.0823, 0.8204], ["Zr", 0.6422, 0.5564, 0.8165], ["O", 0.6863, 0.823, 0.9237], ["Zr", 0.237, 0.581, 0.8487], ["O", 0.1783, 0.5163, 0.7287], ["O", 0.0795, 0.1829, 0.4915], ["O", 0.7466, 0.5762, 0.5572], ["Zr", 0.7197, 0.6646, 0.9306], ["O", 0.3406, 0.5969, 0.5692], ["Zr", 0.3535, 0.3172, 0.9151], ["O", 0.7763, 0.7328, 0.6532], ["Zr", 0.432, 0.3868, 0.8268], ["Zr", 0.6238, 0.0989, 0.5282], ["Sc", 0.2069, 0.7757, 0.9282], ["O", 0.5538, 0.2959, 0.7054], ["O", 0.8824, 0.6853, 0.9369], ["O", 0.8867, 0.4098, 0.4915], ["O", 0.4552, 0.4127, 0.7642], ["Sc", 0.3352, 0.236, 0.5669], ["O", 0.4827, 0.4596, 0.9186], ["O", 0.894, 0.9032, 0.6998], ["O", 0.4729, 0.2726, 0.8734], ["O", 0.1566, 0.9354, 0.5165], ["O", 0.3387, 0.4048, 0.4754], ["O", 0.9802, 0.9987, 0.6373], ["O", 0.2764, 0.9302, 0.9567], ["O", 0.4255, 0.2264, 0.8021], ["Sc", 0.7356, 0.1593, 0.9258], ["O", 0.7202, 0.7016, 0.8059], ["O", 0.6296, 0.152, 0.4711], ["O", 0.3732, 0.4663, 0.6779], ["O", 0.298, 0.166, 0.5138], ["O", 0.0235, 0.7376, 0.6635], ["O", 0.0036, 0.8236, 0.85], ["Zr", 0.5951, 0.8005, 0.7868], ["Zr", 0.8143, 0.221, 0.5922], ["Zr", 0.8868, 0.5102, 0.5449], ["O", 0.508, 0.0892, 0.6421], ["Zr", 0.643, 0.9137, 0.8767], ["O", 0.5949, 0.4403, 0.5126], ["O", 0.6436, 0.0812, 0.8819], ["Zr", 0.1272, 0.9096, 0.828], ["O", 0.5047, 0.2027, 0.553], ["O", 0.461, 0.3258, 0.6186], ["Zr", 0.547, 0.8561, 0.5258], ["O", 0.4737, 0.5583, 0.8394], ["O", 0.2524, 0.3257, 0.8113], ["O", 0.8673, 0.0601, 0.926], ["O", 0.9937, 0.5608, 0.5863], ["O", 0.4568, 0.96, 0.892], ["O", 0.4269, 0.6706, 0.6351], ["O", 0.28, 0.1201, 0.7597], ["Zr", 0.446, 0.7948, 0.6797], ["Zr", 0.0927, 0.6272, 0.6218], ["O", 0.32, 0.0659, 0.5858], ["O", 0.8261, 0.1148, 0.8085], ["O", 0.6056, 0.3971, 0.8395], ["O", 0.372, 0.8455, 0.5377], ["O", 0.5569, 0.6648, 0.9524], ["Sc", 0.528, 0.126, 0.837], ["Zr", 0.3987, 0.4961, 0.6157], ["Zr", 0.18, 0.1722, 0.7106], ["Zr", 0.9775, 0.6744, 0.8856], ["Zr", 0.4232, 0.2508, 0.7394], ["Zr", 0.343, 0.035, 0.6487], ["O", 0.7428, 0.8796, 0.764], ["O", 0.183, 0.0677, 0.657], ["O", 0.9705, 0.6273, 0.5095], ["O", 0.3641, 0.9298, 0.7036], ["Zr", 0.8672, 0.8019, 0.8058], ["O", 0.6533, 0.5946, 0.8807], ["Zr", 0.0501, 0.2812, 0.5393], ["O", 0.9151, 0.6513, 0.828], ["Zr", 0.1489, 0.4029, 0.7727], ["Zr", 0.2873, 0.5103, 0.5199], ["O", 0.7189, 0.1471, 0.6462]]}, "structure_after_r2scan": {"lattice_angstrom": [[12.219, 0.0, 0.0], [0.0, 12.219, 0.0], [0.0, 0.0, 33.284]], "sites_fractional": [["In", 0.05, 0.0068, 0.4768], ["In", 0.2428, 0.2657, 0.468], ["In", 0.9735, 0.5085, 0.4463], ["In", 0.2446, 0.7349, 0.4518], ["In", 0.5293, 0.0441, 0.4419], ["In", 0.7648, 0.2765, 0.4676], ["In", 0.4918, 0.4737, 0.4569], ["In", 0.787, 0.8232, 0.4741], ["As", 0.1237, 0.3824, 0.414], ["As", 0.3629, 0.1461, 0.412], ["As", 0.1278, 0.8832, 0.4147], ["As", 0.3868, 0.6247, 0.4098], ["As", 0.6369, 0.3759, 0.4124], ["As", 0.8913, 0.1255, 0.425], ["As", 0.6429, 0.8832, 0.4126], ["As", 0.8548, 0.6563, 0.4128], ["In", 0.999, 0.2472, 0.3707], ["In", 0.2547, 0.0037, 0.3671], ["In", 0.0014, 0.7535, 0.3675], ["In", 0.251, 0.5024, 0.3669], ["In", 0.5045, 0.2562, 0.3666], ["In", 0.7666, 0.0152, 0.3697], ["In", 0.5099, 0.7592, 0.3672], ["In", 0.7533, 0.5089, 0.3669], ["As", 0.125, 0.125, 0.3212], ["As", 0.375, 0.375, 0.3212], ["As", 0.125, 0.625, 0.3212], ["As", 0.375, 0.875, 0.3212], ["As", 0.625, 0.125, 0.3212], ["As", 0.875, 0.375, 0.3212], ["As", 0.625, 0.625, 0.3212], ["As", 0.875, 0.875, 0.3212], ["In", 0.0, 0.0, 0.2753], ["In", 0.25, 0.25, 0.2753], ["In", 0.0, 0.5, 0.2753], ["In", 0.25, 0.75, 0.2753], ["In", 0.5, 0.0, 0.2753], ["In", 0.75, 0.25, 0.2753], ["In", 0.5, 0.5, 0.2753], ["In", 0.75, 0.75, 0.2753], ["As", 0.125, 0.375, 0.2294], ["As", 0.375, 0.125, 0.2294], ["As", 0.125, 0.875, 0.2294], ["As", 0.375, 0.625, 0.2294], ["As", 0.625, 0.375, 0.2294], ["As", 0.875, 0.125, 0.2294], ["As", 0.625, 0.875, 0.2294], ["As", 0.875, 0.625, 0.2294], ["In", 0.0, 0.25, 0.1836], ["In", 0.25, 0.0, 0.1836], ["In", 0.0, 0.75, 0.1836], ["In", 0.25, 0.5, 0.1836], ["In", 0.5, 0.25, 0.1836], ["In", 0.75, 0.0, 0.1836], ["In", 0.5, 0.75, 0.1836], ["In", 0.75, 0.5, 0.1836], ["As", 0.125, 0.125, 0.1377], ["As", 0.375, 0.375, 0.1377], ["As", 0.125, 0.625, 0.1377], ["As", 0.375, 0.875, 0.1377], ["As", 0.625, 0.125, 0.1377], ["As", 0.875, 0.375, 0.1377], ["As", 0.625, 0.625, 0.1377], ["As", 0.875, 0.875, 0.1377], ["In", 0.0055, 0.992, 0.0931], ["In", 0.254, 0.2509, 0.0903], ["In", 0.0016, 0.4982, 0.091], ["In", 0.2513, 0.7485, 0.0913], ["In", 0.4954, 0.0009, 0.0919], ["In", 0.7461, 0.2518, 0.0927], ["In", 0.5077, 0.4897, 0.0902], ["In", 0.7597, 0.7371, 0.091], ["As", 0.1247, 0.3742, 0.0434], ["As", 0.3799, 0.1255, 0.042], ["As", 0.1138, 0.858, 0.0458], ["As", 0.3651, 0.608, 0.0448], ["As", 0.6161, 0.3525, 0.0416], ["As", 0.871, 0.1156, 0.0532], ["As", 0.6191, 0.8589, 0.0479], ["As", 0.8763, 0.61, 0.0394], ["In", 0.9951, 0.2338, 0.0059], ["In", 0.2229, 0.0099, 0.0082], ["In", 0.9929, 0.7387, 0.9892], ["In", 0.2218, 0.5161, 0.9933], ["In", 0.5351, 0.1907, 0.987], ["In", 0.7523, 0.9835, 0.0086], ["In", 0.5036, 0.7231, 0.0052], ["In", 0.7852, 0.4326, 0.0019], ["O", 0.5652, 0.6279, 0.7691], ["O", 0.1612, 0.6691, 0.9733], ["O", 0.7677, 0.2838, 0.8827], ["O", 0.3843, 0.6862, 0.7213], ["O", 0.5747, 0.8243, 0.7267], ["O", 0.5622, 0.5219, 0.5895], ["O", 0.0532, 0.8368, 0.9349], ["O", 0.4108, 0.8341, 0.7867], ["Zr", 0.0781, 0.1465, 0.6269], ["O", 0.1735, 0.7399, 0.5895], ["O", 0.2325, 0.9208, 0.8772], ["Zr", 0.5983, 0.6014, 0.5334], ["Sc", 0.6351, 0.6829, 0.6297], ["O", 0.2361, 0.756, 0.8276], ["O", 0.932, 0.2036, 0.6469], ["O", 0.275, 0.3996, 0.9536], ["O", 0.3584, 0.1819, 0.6887], ["Zr", 0.0439, 0.887, 0.7351], ["O", 0.3462, 0.7032, 0.8943], ["Zr", 0.7051, 0.0641, 0.7657], ["O", 0.0816, 0.0918, 0.9796], ["O", 0.7465, 0.0838, 0.5772], ["Zr", 0.3369, 0.76, 0.5901], ["Zr", 0.6492, 0.0074, 0.6231], ["O", 0.2278, 0.5151, 0.6247], ["O", 0.8928, 0.8988, 0.9889], ["O", 0.6484, 0.7312, 0.4986], ["Zr", 0.0383, 0.7305, 0.5317], ["O", 0.6577, 0.0771, 0.971], ["O", 0.7824, 0.4569, 0.8045], ["Zr", 0.2762, 0.737, 0.7669], ["O", 0.7611, 0.8771, 0.8452], ["Zr", 0.7281, 0.8527, 0.6987], ["O", 0.0583, 0.069, 0.7287], ["Zr", 0.2092, 0.4292, 0.6774], ["O", 0.7039, 0.0152, 0.7045], ["Zr", 0.944, 0.4824, 0.8221], ["Zr", 0.4825, 0.5508, 0.7215], ["O", 0.1539, 0.4049, 0.5211], ["O", 0.1788, 0.2382, 0.5871], ["O", 0.2718, 0.3353, 0.7303], ["O", 0.1152, 0.4857, 0.832], ["Zr", 0.4702, 0.5889, 0.8965], ["Zr", 0.3279, 0.014, 0.5318], ["O", 0.8517, 0.1366, 0.7365], ["O", 0.0544, 0.5157, 0.6691], ["O", 0.9319, 0.35, 0.5661], ["O", 0.188, 0.8941, 0.7736], ["O", 0.9837, 0.1487, 0.574], ["O", 0.7238, 0.5007, 0.9487], ["Zr", 0.8648, 0.0722, 0.6803], ["O", 0.2753, 0.5759, 0.7911], ["O", 0.9333, 0.5177, 0.8807], ["O", 0.1886, 0.6624, 0.5046], ["Zr", 0.9782, 0.1401, 0.7827], ["O", 0.5254, 0.1078, 0.7413], ["Zr", 0.042, 0.6188, 0.719], ["O", 0.3348, 0.4733, 0.875], ["O", 0.5787, 0.7376, 0.5731], ["O", 0.9567, 0.7915, 0.5802], ["O", 0.5422, 0.7898, 0.8481], ["O", 0.48, 0.001, 0.5014], ["O", 0.8728, 0.3105, 0.976], ["O", 0.2627, 0.1842, 0.8828], ["O", 0.4009, 0.1697, 0.9437], ["Zr", 0.3307, 0.0386, 0.9088], ["O", 0.9567, 0.848, 0.4957], ["O", 0.7901, 0.9418, 0.6416], ["O", 0.9764, 0.9418, 0.7867], ["O", 0.703, 0.3295, 0.6096], ["O", 0.7313, 0.2559, 0.5339], ["O", 0.954, 0.7454, 0.7507], ["O", 0.1521, 0.7439, 0.7256], ["Zr", 0.9263, 0.8415, 0.6348], ["O", 0.3633, 0.8772, 0.635], ["O", 0.1355, 0.2782, 0.67], ["O", 0.576, 0.98, 0.8003], ["O", 0.131, 0.6598, 0.8918], ["O", 0.6444, 0.1991, 0.7975], ["Zr", 0.2547, 0.1785, 0.8174], ["O", 0.5964, 0.8473, 0.6504], ["Zr", 0.4198, 0.9998, 0.7639], ["Sc", 0.3815, 0.8396, 0.8513], ["O", 0.4495, 0.5889, 0.5028], ["Zr", 0.5931, 0.2542, 0.651], ["Zr", 0.9824, 0.9822, 0.9506], ["O", 0.0156, 0.5029, 0.7636], ["O", 0.9323, 0.3034, 0.8106], ["O", 0.1173, 0.25, 0.7708], ["O", 0.3724, 0.0471, 0.8279], ["Zr", 0.7685, 0.284, 0.8232], ["O", 0.5704, 0.9747, 0.5723], ["O", 0.6285, 0.2737, 0.9427], ["Zr", 0.5991, 0.3547, 0.5622], ["O", 0.3604, 0.4053, 0.5626], ["O", 0.6961, 0.9432, 0.5092], ["O", 0.5828, 0.6179, 0.6817], ["Zr", 0.6547, 0.3977, 0.9067], ["O", 0.1116, 0.0818, 0.8233], ["Zr", 0.6494, 0.5575, 0.8163], ["O", 0.6813, 0.8266, 0.9266], ["Zr", 0.2329, 0.5893, 0.8509], ["O", 0.1895, 0.5287, 0.7247], ["O", 0.09, 0.1796, 0.4919], ["O", 0.7538, 0.5536, 0.5524], ["Zr", 0.7121, 0.6657, 0.9311], ["O", 0.3475, 0.6078, 0.5686], ["Zr", 0.3528, 0.312, 0.9141], ["O", 0.7825, 0.7378, 0.6545], ["Zr", 0.438, 0.3925, 0.8257], ["Zr", 0.6379, 0.1007, 0.5293], ["Sc", 0.2064, 0.7788, 0.9287], ["O", 0.5674, 0.3194, 0.7028], ["O", 0.8765, 0.6912, 0.9364], ["O", 0.8784, 0.4071, 0.4847], ["O", 0.4679, 0.4232, 0.7641], ["Sc", 0.3555, 0.2416, 0.5718], ["O", 0.4953, 0.4399, 0.9203], ["O", 0.901, 0.9064, 0.7015], ["O", 0.4645, 0.2704, 0.869], ["O", 0.1879, 0.9594, 0.512], ["O", 0.3424, 0.4086, 0.4759], ["O", 0.9965, 0.9972, 0.6409], ["O", 0.2736, 0.9389, 0.9536], ["O", 0.4303, 0.2351, 0.7971], ["Sc", 0.7332, 0.1514, 0.9212], ["O", 0.7286, 0.6993, 0.805], ["O", 0.6388, 0.1496, 0.4714], ["O", 0.3829, 0.4708, 0.6761], ["O", 0.313, 0.1779, 0.5181], ["O", 0.0224, 0.7248, 0.6622], ["O", 0.9952, 0.8302, 0.8522], ["Zr", 0.6024, 0.8015, 0.7873], ["Zr", 0.833, 0.219, 0.5936], ["Zr", 0.8937, 0.4943, 0.5382], ["O", 0.5219, 0.1009, 0.6436], ["Zr", 0.6337, 0.9096, 0.8792], ["O", 0.5986, 0.4385, 0.5107], ["O", 0.6371, 0.0784, 0.8792], ["Zr", 0.1227, 0.9129, 0.8293], ["O", 0.5217, 0.2094, 0.5529], ["O", 0.4805, 0.3307, 0.6159], ["Zr", 0.5613, 0.8569, 0.5295], ["O", 0.4858, 0.5588, 0.837], ["O", 0.2714, 0.3452, 0.8166], ["O", 0.8702, 0.0632, 0.9248], ["O", 0.0112, 0.5798, 0.5721], ["O", 0.4559, 0.9467, 0.893], ["O", 0.4285, 0.6778, 0.6344], ["O", 0.294, 0.1122, 0.7596], ["Zr", 0.4537, 0.7983, 0.6809], ["Zr", 0.0926, 0.6178, 0.6205], ["O", 0.3363, 0.0731, 0.5899], ["O", 0.8281, 0.1168, 0.8097], ["O", 0.6174, 0.3962, 0.8421], ["O", 0.3872, 0.8493, 0.543], ["O", 0.5462, 0.6594, 0.9503], ["Sc", 0.5258, 0.1376, 0.8361], ["Zr", 0.4072, 0.5033, 0.6142], ["Zr", 0.1924, 0.1777, 0.7155], ["Zr", 0.9714, 0.6762, 0.8855], ["Zr", 0.4402, 0.2613, 0.7362], ["Zr", 0.3575, 0.042, 0.6519], ["O", 0.7488, 0.8825, 0.764], ["O", 0.1974, 0.0697, 0.6625], ["O", 0.9594, 0.6145, 0.5002], ["O", 0.3848, 0.9395, 0.7067], ["Zr", 0.8691, 0.8054, 0.8061], ["O", 0.6528, 0.5903, 0.8819], ["Zr", 0.0728, 0.2711, 0.5421], ["O", 0.9253, 0.6537, 0.8258], ["Zr", 0.1729, 0.4268, 0.7749], ["Zr", 0.2916, 0.5112, 0.5214], ["O", 0.7338, 0.1525, 0.6473]]}, "definitions": "The barrier for holes is the channel's valence edge less the insulator's, and that for electrons is the insulator's conduction edge less the channel's. By our own rule, the glass's valence edge passes over one filled level for every 20 anions, which in oxides usually puts it 0.2 to 0.7 eV under the highest, and with nitrogen can put it further. Its conduction edge passes over up to as many empty levels that are spread over fewer than ten atoms.", "run_times": ["r²SCAN and HSE06 on the channel's crystal in our DFT code (8 atoms): 52 s on 16 vCPUs (AMD EPYC).", "melt, quench and vibrations of the glass with PET-MAD, 6 runs (103 atoms): 1,187 to 2,094 s each on 4 vCPUs (AMD EPYC, Intel Xeon).", "r²SCAN relaxation of the glass in our DFT code, 6 runs (103 atoms): 127 to 1,680 s each on 16 vCPUs (AMD EPYC, Intel Xeon).", "levels of the glass in our DFT code, once with HSE06 and twice with dielectric-dependent PBE0, 6 runs (103 atoms): 206 to 635 s each on 16 vCPUs (AMD EPYC, Intel Xeon).", "melt and quench of the insulator on the channel with PET-MAD, 10 runs (262 atoms): 1,004 to 2,308 s each on 16 vCPUs (AMD EPYC).", "r²SCAN relaxation of the stack in our DFT code, 10 runs (262 atoms): 303 to 997 s each on 16 vCPUs (AMD EPYC, Intel Xeon)."]}